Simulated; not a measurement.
{"formula": "Ba6Sr8Ir", "space_group": "R-3", "property": "magnetic moments under pressure", "method": {"name": "r²SCAN, from cells of slightly less and more volume with the shape and atoms relaxed, at 0 K", "program": "dft", "known_error": "In our tests of r²SCAN on three strongly magnetic metals, the net moment's fall with pressure was within 12% of the measured one in two of them, but three times too small in YFe₂, and in 29 crystals whose d ln m/d ln V was 1 or more, another meta-GGA found no magnetic order in half, and typically differed by a factor of two in the rest."}, "notes": ["The values leave out spin–orbit coupling.", "The remaining notes are on the crystal's structure and ground state.", "r²SCAN can give a metal moments that are too large, or that the real one lacks, and can choose the wrong order."], "caution": "Some of these results are doubtful; see the notes after them.", "values": {"log_moment_slope_with_log_volume": 0.03, "hydrostatic_bulk_modulus_GPa": 10.6}, "structure": {"cell": {"a": 11.7, "c": 21.673}, "sites": [["Ba", "18f", 0.0524, 0.2424, 0.4164], ["Sr", "6c", 0, 0, 0.2469], ["Sr", "18f", 0.0495, 0.2252, 0.9211], ["Ir", "3a", 0, 0, 0]], "relaxed_in": "r²SCAN", "starting_structure": "a calculated one from the Alexandria database"}, "ground_state": {"method": "r²SCAN", "program": "dft", "energy_above_hull_meV_per_atom": 13, "magnetic_order": "ferromagnetic", "kind_of_order_is_decided_in_this_method": false}, "notes_on_the_results": {"notes": ["Those differ slightly, which adds to the error of any difference between the runs, and can by itself fail a check.", "With 2% less and more volume (steps of 0.02 in ln V), and the shape and atoms relaxed, in the same magnetic order, the pressure changes by +0.22 and −0.21 GPa, which is a bulk modulus of 10.6 GPa. Each 1% of volume changes a by 0.33% and c by 0.35%.", "The integral of the spin density's size, which is 0.45 μB per atom, changes by −0.09% when squeezed and by +0.04% when stretched, so d ln m/d ln V is 0.03. The net moment changes by +0.025 and −0.026 μB per formula unit.", "A small strain leads to a lower energy, so the structure may be unstable, and these results are for it with its symmetry kept.", "The remaining notes are on the crystal's structure and ground state.", "The magnetic order is undecided, since no order with opposed spins was tried."]}, "run_times": {"this_property": ["r²SCAN relaxation in a fixed cell, 5 runs (15 atoms, 5×5×5 k-mesh, spin-polarised): from 1.7 min (1 step) to 5.8 min (3 steps) on 16 vCPUs, summing to 16 min.", "r²SCAN relaxation in a fixed cell, 2 runs (15 atoms, 5×5×5 k-mesh, spin-polarised): 11 min (3 steps) and 13 min (2 steps) on 32 vCPUs (Intel Xeon).", "Together these used 17 vCPU-hours."]}}